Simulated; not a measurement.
{"formula": "SrRh5As2", "space_group": "Immm", "property": "Bader charges", "method": {"name": "r²SCAN, with Bader's analysis of the density", "program": "our DFT code", "known_error": "In our tests on over 100 crystals, our DFT code's and VASP's mean charges of an element differed by 0.01 e in the median, and by about 0.3 e at most, in perchlorates, where our DFT code's match a calculation with all the electrons."}, "notes": ["A Bader charge is not an oxidation state: in a salt it's usually smaller, and in an alloy it also counts how the atoms share the space.", "Our own script averages the atoms' charges, and gives any maximum of the density on a bond between two like atoms of a non-metal or metalloid to those atoms.", "Electrons between the atoms, as in an electride, count as an atom's unless the density has a maximum there."], "structure": {"cell": {"a": 3.958, "b": 7.006, "c": 9.711}, "sites": [["Sr", "2a", 0, 0, 0], ["Rh", "2d", 0.5, 0, 0.5], ["Rh", "8l", 0, 0.1932, 0.3499], ["As", "4j", 0.5, 0, 0.2576]], "relaxed_in": "r²SCAN", "starting_structure": "a calculated one from the Alexandria database"}, "values": {"mean_charges_e": {"Sr": 1.4, "Rh": -0.28, "As": -0.01}, "mean_basin_volumes_Å3": {"Sr": 17.1, "Rh": 17.5, "As": 15.1}}, "ground_state": {"method": "r²SCAN", "program": "our DFT code", "energy_above_hull_meV_per_atom": 28, "magnetic_order": "none"}, "run_times": {"this_property": ["Our DFT code, r²SCAN single point with Bader charges (8 atoms, 675 k-points): 46 s on 4 vCPUs (AMD EPYC)."]}}